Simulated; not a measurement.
{"title": "Dissociative adsorption, on bare Cu(110): SiMe₃(NMe₂) dissociates at its bond to NMe₂", "sort": "dissociative adsorption", "process": "Steps of this sort occur in an inhibitor's adsorption for area-selective deposition. These molecules and this surface are one of many combinations that were calculated for comparison, and need not be a working process.", "equation": "SiMe₃(NMe₂) → SiMe₃* + NMe₂*", "notation": "A star marks what is bound to the surface. Me is methyl and NMe₂ is dimethylamido.", "surface": "bare Cu(110)", "molecules": ["SiMe₃(NMe₂), (dimethylamino)trimethylsilane (DMATMS)"], "series": [{"series": "on several surfaces: SiMe₃(NMe₂) dissociates at its bond to NMe₂", "what_changes": "the surface", "here": "bare Cu(110)"}], "method": {"slab": "The slab was cut from the bulk crystal, with 6 atomic layers. The lowest 2 are held at the bulk's places. The cell has r²SCAN+rVV10's own lattice constants. For this record DFT relaxed all but the 24 held atoms of the slab's 72 (Cu₇₂), in a periodic cell of 10.07 by 10.68 Å at 90° (1.08 nm²) that is 25 Å high.", "dft": "Plane-wave PAW DFT in our DFT code, with a cutoff of 510 eV (around which the plane waves fade out), a 4×4 mesh of k-points shifted from Γ by 0.5 and 0.5 of a step, Gaussian smearing of 0.2 eV and a dipole correction. Each gas is one molecule in a box, at the same cutoff. Structures were converged on r²SCAN+rVV10's own forces, to 0.03 eV/Å unless a doubt says otherwise, by our optimiser, in which a learned potential only chooses the next point. Each energy is then a single point with a search for lower electronic states, magnetic ones included. The values in rev-vdW-DF2 and RPBE are such single points on r²SCAN+rVV10's structures, and not those methods' own minima or saddles. RPBE has no dispersion term, so can put a state that dispersion binds, as it does a large adsorbed molecule, far too high.", "search": "Paths were searched with the potential PET-MAD (PET-MAD-S 1.6, learned from r²SCAN without spin), with D3(BJ) added. From 9 choices of reacting atoms it relaxed 224 poses with the bonds half made, tried to climb from 32 of them to saddles, and drove the bonds from 20 other starts, and found 18 paths, repeats included. The choices were of these sorts: over one Cu atom; with the molecule's Si brought to a Cu atom bonded to seven Cu, and its N to a Cu atom bonded to seven Cu; with the molecule's Si brought to a Cu atom bonded to seven Cu, and its N to a Cu atom bonded to eleven Cu; with the molecule's Si brought to a Cu atom bonded to eleven Cu, and its N to a Cu atom bonded to seven Cu; with the molecule's Si brought to a Cu atom bonded to eleven Cu, and its N to a Cu atom bonded to eleven Cu; with only the ligand brought to a Cu atom bonded to seven Cu. A second learned potential made 155 further searches for saddles and relaxed 200 poses of the adsorbed gas. 9 of the lowest paths were then tried in DFT. The record gives one that runs downhill from the gas if there is one, and otherwise the lowest, preferring those without side reactions. Each saddle has a negative curvature in DFT, and was followed down on both sides. A lower path, or another reaction altogether, may exist. Any barrier between the gas and the path's start wasn't searched for in DFT.", "zero_point_terms": "They are harmonic, from the vibrations of 8 atoms at and around the reacting bonds, with all the others held. Each is for r²SCAN+rVV10's own states, and needn't suit a method whose value is between others. None is given for a value whose free molecule isn't wholly among those atoms.", "warnings": "The optimiser's points go through the program's interface for dynamics, which can warn of a trajectory's energy whenever the search jumps to an unrelated structure. A real change of electronic state at a given structure shows against its single point, and is then listed as a doubt."}, "known_errors": ["This sort of step missed our check against measurements. Against 10 barriers from the gas to the dissociation of H₂, CH₄ and NH₃ on elemental metals, derived from experiments, r²SCAN+rVV10 was off by 0.34 eV on average (55% of their mean size), and too low in 9. Of 24 differences over 0.3 eV between those cases, r²SCAN+rVV10 had the right sign in 24, and was off by 0.26 eV (35%) on average. Most of the references are for a rigid face, where ours relaxes. That of H₂ on Ru is on the way in from the gas, where ours is a later saddle. No precursor was checked.", "In 97 random steps of this kind, searched with one potential, a second search with twice the tries found a path more than 0.1 eV lower, or one with no barrier, in 16, where barriers averaged 0.9 eV. Three slower ones hadn't ended, and neither search can find a mechanism that wasn't among its routes.", "On our structures, mostly of non-metals, VASP's single points repeated 133 of r²SCAN+rVV10's barriers to 0.008 eV on average (1% of their mean size), and 159 reaction energies to 0.012 eV (1%). A finer k-mesh moved such values by under 0.01 eV on average (under 1%), and by 0.17 eV at most.", "Energies are electronic ones, extrapolated to no smearing, with no zero-point, thermal or entropy terms and no spin–orbit coupling. They hold for this slab and coverage, and the slab's size wasn't varied for this case."], "doubts": ["Some of these results are doubtful; see the notes after them."], "reacting_bonds": {"site_and_mechanism": "with only the ligand brought to a Cu atom bonded to seven Cu", "bonds_to_break": ["Si73–N87"], "pairs_that_the_search_drew_together": ["N87–Cu67"]}, "outcome": "One saddle was found on the path.", "values": [{"quantity": "barrier", "definition": "The energy of the saddle less that of the path's start.", "eV": {"r²SCAN+rVV10": 1.49, "rev-vdW-DF2": 1.51, "RPBE": 1.75}, "agreement": "The slab's 2 methods with dispersion span 0.02 eV, or 1% of r²SCAN+rVV10's value.", "zero_point_term_to_add_eV": {"r²SCAN+rVV10": -0.06}}, {"quantity": "saddle's energy from the gas", "definition": "The energy of the saddle less that of the reactants apart. It's negative where the saddle lies below the gas's level.", "eV": {"r²SCAN+rVV10": 0.19, "rev-vdW-DF2": 0.59, "RPBE": 2.3}, "agreement": "The slab's 2 methods with dispersion agree on the sign, and span 0.40 eV, or 211% of r²SCAN+rVV10's value. RPBE, without dispersion, has the same sign as r²SCAN+rVV10."}, {"quantity": "reverse barrier", "definition": "The energy of the saddle less that of the path's end.", "eV": {"r²SCAN+rVV10": 1.32, "rev-vdW-DF2": 1.31, "RPBE": 1.45}, "agreement": "The slab's 2 methods with dispersion span 0.01 eV, or 1% of r²SCAN+rVV10's value.", "zero_point_term_to_add_eV": {"r²SCAN+rVV10": -0.03}}, {"quantity": "largest rise", "definition": "Each method's own largest rise from one state to a later one, between the reactants and the products, among the states that it calculated. In r²SCAN+rVV10 it's from the path's start to the saddle.", "eV": {"r²SCAN+rVV10": 1.49, "rev-vdW-DF2": 1.51, "RPBE": 2.3}, "agreement": "The slab's 2 methods with dispersion span 0.02 eV, or 1% of r²SCAN+rVV10's value.", "zero_point_term_to_add_eV": {"r²SCAN+rVV10": -0.06}}, {"quantity": "adsorption energy", "definition": "The energy of the path's start less that of the reactants apart. It's negative where the gas binds, before it reacts. Only places near the reacting sites were searched.", "eV": {"r²SCAN+rVV10": -1.29, "rev-vdW-DF2": -0.91, "RPBE": 0.56}, "agreement": "The slab's 2 methods with dispersion agree on the sign, and span 0.38 eV, or 29% of r²SCAN+rVV10's value. RPBE, without dispersion, has the opposite sign to r²SCAN+rVV10."}, {"quantity": "reaction energy", "definition": "The energy of the path's end less that of the reactants apart. It's negative where the step releases energy. The product is the minimum in which this path ends, and may not be the lowest.", "eV": {"r²SCAN+rVV10": -1.12, "rev-vdW-DF2": -0.72, "RPBE": 0.86}, "agreement": "The slab's 2 methods with dispersion agree on the sign, and span 0.40 eV, or 36% of r²SCAN+rVV10's value. RPBE, without dispersion, has the opposite sign to r²SCAN+rVV10."}], "notes": ["A separate search over sites and conformers found no product of this equation alone that lies more than 0.05 eV below this path's.", "No rate is given, since the barrier or the vibrations that were calculated don't support one."], "states": {"about": "All of these are r²SCAN+rVV10's, unless a key names another method. An atom's number is its place in the cell, and a bonded neighbour is any atom within about 1.3 times the sum of the covalent radii, which at a saddle can be a mere contact. Energies count from the surface before the step, with any arriving gas far away. An imaginary wavenumber is from DFT's curvature along a direction that the optimiser's model gave, so its size is a lower limit. Where a molecule has no bound empty level, its LUMO is a state of its box. A d band's centre is taken from 10 eV below the Fermi level to 5 eV above. The dipole is the whole cell's, and is positive where its positive end is on top.", "in_order": [{"state": "the surface before the step", "is": "a minimum", "bonded_neighbours_Å": {"Cu67": "Cu47 2.45, Cu59 2.46, Cu58 2.46, Cu56 2.46, Cu55 2.46, Cu70 2.52, Cu64 2.52"}, "bader_charges_e": {"Cu67": 0.0}, "work_function_eV": 4.54, "d_band_centres_from_the_fermi_level_eV": {"Cu67": -2.46}, "dipole_e_Å": -0.02}, {"state": "the arriving gas", "is": "a molecule of SiC₅H₁₅N", "lengths_Å": {"Si73–N87": 1.73}, "bonded_neighbours_Å": {"Si73": "N87 1.73, C78 1.87, C74 1.87, C82 1.88", "N87": "C88 1.45, C86 1.45, Si73 1.73"}, "bader_charges_e": {"Si73": 3.02, "N87": -1.51}, "homo_lumo_gap_eV": {"r²SCAN+rVV10": 4.76}}, {"state": "the path's start", "is": "a minimum", "energy_eV": -1.29, "lengths_Å": {"Si73–N87": 1.8, "N87–Cu67": 3.3}, "bonded_neighbours_Å": {"Cu67": "Cu47 2.41, Cu58 2.44, Cu59 2.44, Cu56 2.45, Cu55 2.45, Cu70 2.48, Cu64 2.57", "Si73": "N87 1.80, C82 1.86, C74 1.86, C78 1.87", "N87": "C86 1.48, C88 1.48, Si73 1.80, Cu64 2.16"}, "bader_charges_e": {"Cu67": 0.02, "Si73": 2.99, "N87": -1.43, "sum over the atoms from the gas": 0.0}, "work_function_eV": 3.3, "dipole_e_Å": 0.7, "other_bonds_since_the_reactants": "Cu64–N87 formed"}, {"state": "the saddle", "is": "a saddle", "energy_eV": 0.19, "lengths_Å": {"Si73–N87": 2.26, "N87–Cu67": 2.23}, "imaginary_wavenumber_per_cm": 212, "bonded_neighbours_Å": {"Cu67": "N87 2.23, Cu47 2.45, Cu64 2.46, Cu56 2.47, Cu55 2.48, Cu59 2.49, Cu58 2.50, Cu70 2.55", "Si73": "C82 1.88, C78 1.89, C74 1.93, N87 2.26, Cu64 2.45, Cu61 2.84", "N87": "C86 1.47, C88 1.47, Cu64 2.04, Cu67 2.23, Si73 2.26"}, "bader_charges_e": {"Cu67": 0.16, "Si73": 2.49, "N87": -1.2, "sum over the atoms from the gas": -0.18}, "work_function_eV": 3.61, "dipole_e_Å": 0.51, "other_bonds_since_the_reactants": "Cu61–Si73, Cu64–Si73 and Cu64–N87 formed"}, {"state": "the path's end", "is": "a minimum", "energy_eV": -1.12, "lengths_Å": {"Si73–N87": 4.82, "N87–Cu67": 1.98}, "bonded_neighbours_Å": {"Cu67": "N87 1.98, Cu59 2.49, Cu58 2.50, Cu47 2.53, Cu64 2.53, Cu56 2.54, Cu55 2.55, Cu70 2.59", "Si73": "C82 1.89, C78 1.89, C74 1.89, Cu61 2.37, Cu70 2.51", "N87": "C88 1.46, C86 1.46, Cu64 1.97, Cu67 1.98"}, "bader_charges_e": {"Cu67": 0.24, "Si73": 2.2, "N87": -1.11, "sum over the atoms from the gas": -0.42}, "work_function_eV": 4.0, "dipole_e_Å": 0.28, "other_bonds_since_the_reactants": "Cu61–Si73, Cu64–N87 and Cu70–Si73 formed"}]}, "structures": {"about": "Positions in Å of the reacting groups and the atoms that hold them, with the vacuum along +z. The slab is periodic in its plane, so two bonded atoms may be printed a cell apart. The minima and saddles are r²SCAN+rVV10's.", "the path's start": "Cu47 2.52 0.00 9.76; Cu55 1.26 -1.78 11.08; Cu56 1.25 1.78 11.09; Cu58 3.78 -1.80 11.07; Cu59 3.78 1.80 11.07; Cu61 -2.54 -0.01 12.19; Cu64 -0.01 0.00 12.40; Cu67 2.55 0.00 12.17; Cu70 5.03 0.00 12.19; Si73 -0.97 0.71 15.52; C74 -2.68 0.22 14.99; H75 -3.03 0.82 14.13; H76 -2.78 -0.84 14.74; H77 -3.39 0.43 15.80; C78 -0.74 0.25 17.32; H79 -1.39 0.88 17.92; H80 0.28 0.39 17.67; H81 -1.03 -0.79 17.51; C82 -0.70 2.54 15.31; H83 -0.69 2.81 14.24; H84 0.23 2.89 15.75; H85 -1.52 3.09 15.77; C86 1.61 0.33 14.83; N87 0.26 -0.17 14.53; C88 0.22 -1.62 14.85; H89 1.72 1.36 14.51; H90 2.36 -0.28 14.30; H91 1.85 0.25 15.90; H92 -0.77 -2.03 14.66; H93 0.50 -1.80 15.90; H94 0.93 -2.15 14.20", "the saddle": "Cu47 2.51 0.00 9.78; Cu55 1.25 -1.80 11.04; Cu56 1.25 1.80 11.04; Cu58 3.76 -1.78 11.07; Cu59 3.76 1.78 11.08; Cu61 -2.46 0.01 12.28; Cu64 0.00 -0.01 12.44; Cu67 2.45 0.00 12.24; Cu70 5.00 0.00 12.17; Si73 -0.96 0.21 14.68; C74 -2.79 -0.39 14.65; H75 -3.52 -0.11 13.85; H76 -2.86 -1.48 14.75; H77 -3.22 0.08 15.54; C78 -0.60 -0.63 16.33; H79 -1.44 -0.38 16.99; H80 0.31 -0.30 16.83; H81 -0.57 -1.72 16.26; C82 -1.07 2.07 14.99; H83 -0.31 2.67 14.48; H84 -1.01 2.28 16.06; H85 -2.04 2.42 14.62; C86 1.89 1.07 14.77; N87 1.21 -0.04 14.09; C88 1.70 -1.32 14.63; H89 1.69 2.01 14.27; H90 2.97 0.91 14.75; H91 1.59 1.15 15.83; H92 1.06 -2.14 14.28; H93 1.72 -1.32 15.72; H94 2.71 -1.53 14.26", "the path's end": "Cu47 2.52 0.00 9.81; Cu55 1.26 -1.79 11.03; Cu56 1.26 1.79 11.03; Cu58 3.77 -1.75 11.09; Cu59 3.77 1.75 11.09; Cu61 -2.55 0.00 12.22; Cu64 -0.03 -0.01 12.32; Cu67 2.50 0.01 12.34; Cu70 5.09 0.00 12.29; Si73 -3.57 0.04 14.37; C74 -5.33 -0.10 15.05; H75 -5.99 0.71 14.74; H76 -5.80 -1.05 14.78; H77 -5.25 -0.06 16.14; C78 -2.67 -1.46 15.08; H79 -2.65 -1.40 16.18; H80 -1.65 -1.54 14.72; H81 -3.20 -2.37 14.79; C82 -2.88 1.64 15.07; H83 -1.86 1.85 14.73; H84 -2.87 1.61 16.17; H85 -3.51 2.49 14.76; C86 1.16 1.18 14.70; N87 1.22 0.00 13.84; C88 1.24 -1.18 14.70; H89 1.14 2.09 14.09; H90 2.04 1.24 15.36; H91 0.27 1.17 15.33; H92 1.26 -2.10 14.10; H93 0.36 -1.22 15.35; H94 2.12 -1.19 15.35"}, "notes_on_the_results": {"doubts": ["Another proposed path, which might be lower, came to nothing in DFT. It reacted in another way first."]}, "run_times": ["search for the step's paths with the learned potential PET-MAD and D3(BJ) (94 atoms): 3,967 s on 16 vCPUs (AMD EPYC).", "first guesses at the step's saddles with the learned potential PET-MAD and D3(BJ) (94 atoms): 239 s on 16 vCPUs (Intel Xeon).", "searches for saddles and their ends with a learned potential, and not DFT, 3 runs (94 atoms): 23 to 223 s each on one shared H100.", "turning groups about their bonds, with no energies: 2 s on 4 vCPUs (AMD EPYC).", "relaxations with a learned potential, and not DFT, 2 runs (94 atoms): 15 to 88 s each on one shared H100.", "checks of the proposed structures with the learned potential PET-MAD and D3(BJ), 2 runs (94 atoms): 22 to 122 s each on 8 vCPUs (AMD EPYC).", "r²SCAN+rVV10 relaxation in our DFT code, with the learned potential PET-MAD choosing the steps (72 atoms): 149 s on 16 vCPUs (AMD EPYC).", "r²SCAN+rVV10 single point in our DFT code, with a search for lower electronic states (72 atoms): 811 s on 16 vCPUs (AMD EPYC).", "r²SCAN+rVV10 relaxation of a molecule in our DFT code, with the learned potential PET-MAD choosing the steps (22 atoms): 36 s on 8 vCPUs (AMD EPYC).", "r²SCAN+rVV10 single point of a molecule in our DFT code, with a search for lower electronic states (22 atoms): 35 s on 8 vCPUs (AMD EPYC).", "r²SCAN+rVV10 search for saddles and their ends in our DFT code, with the learned potential PET-MAD choosing the steps (94 atoms): 7,396 s on 32 vCPUs (AMD EPYC).", "r²SCAN+rVV10 single point in our DFT code, with a search for lower electronic states, 11 runs (94 atoms): 358 to 1,377 s each on 32 vCPUs (AMD EPYC, Intel Xeon).", "r²SCAN+rVV10 relaxation in our DFT code, with the learned potential PET-MAD choosing the steps, 8 runs (94 atoms): 224 to 2,806 s each on 32 vCPUs (AMD EPYC, Intel Xeon).", "search for the lowest product with the learned potential PET-MAD and D3(BJ) (94 atoms): 767 s on 16 vCPUs (AMD EPYC).", "rev-vdW-DF2 single point of a molecule in our DFT code, with a search for lower electronic states (22 atoms): 20 s on 8 vCPUs (AMD EPYC).", "RPBE single point of a molecule in our DFT code, with a search for lower electronic states (22 atoms): 12 s on 8 vCPUs (AMD EPYC).", "rev-vdW-DF2 single point in our DFT code, with a search for lower electronic states (72 atoms): 458 s on 16 vCPUs (Intel Xeon).", "RPBE single point in our DFT code, with a search for lower electronic states (72 atoms): 594 s on 16 vCPUs (Intel Xeon).", "rev-vdW-DF2 single points on 3 structures in our DFT code, with a search for lower electronic states (94 atoms): 1,360 s on 32 vCPUs (Intel Xeon).", "RPBE single points on 3 structures in our DFT code, with a search for lower electronic states (94 atoms): 1,556 s on 32 vCPUs (AMD EPYC 9755).", "r²SCAN+rVV10 force constants by finite differences in our DFT code, 3 runs (94 atoms): 2,624 to 4,306 s each on 32 vCPUs (AMD EPYC 9755, Intel Xeon).", "r²SCAN+rVV10 force constants by finite differences in our DFT code (22 atoms): 260 s on 8 vCPUs (AMD EPYC).", "r²SCAN+rVV10 force constants by finite differences in our DFT code (72 atoms): 278 s on 16 vCPUs (AMD EPYC)."]}